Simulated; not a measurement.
{"subject": "A step of wet etching: the Si–Cl bond of SiCl₃–Cl, attacked in water by F⁻, with 3 further water molecules", "context": "The molecule can be a dissolved product of etching. The etchant is met in ammonium fluoride and buffered HF. Clusters and etchants are crossed systematically, so this needn't be a workable etch, and one step's rate isn't a film's etch rate.", "cluster_smiles": "Cl[Si:1](Cl)(Cl)[Cl:2]", "etchant_smiles": "[F-:3]", "numbered_atoms": "1 is the centre, 2 leaves it, and 3 or an atom like it attacks. Protons on N, O, S and halogens are free to move, so the names are of the starting forms.", "total_charge": -1, "method": {"search": "A learned potential (OrbMol-v2), with a correction for the solvent that we fitted to DFT, searched at random for the complexes, intermediates and saddles, with protons passing directly or by way of the other molecules. It kept only paths on which the named etchant breaks the named bond, though a water may bind the centre too, and which leave the cluster's other bonds whole. So an attack by another of the molecules, on another bond or on a capping group may be faster. Most of that search ran on a quicker network that we taught to copy the potential, which then refined the lowest. All structures are closed shells, so no path by way of radicals, or of the solid's own electrons and holes, was searched.", "structures_and_vibrations": "B3LYP-D4 in PySCF, in a C-PCM continuum of water with SMD's radii (but at least 2 Å for metals), then converged the lowest candidates, followed each saddle downhill to both its ends by relaxations in short steps, and gave the vibrations, by differences of its forces. Its basis is def2-SVP on H to F, and def2-TZVP on heavier atoms without the main groups' f functions, with diffuse functions on N, chalcogens and halogens. Every structure, vibration and energy here is from DFT or beyond. ", "energies": "Final energies are single points by PySCF, in the def2-TZVPD basis with density fitting, in SMD's continuum of water at 25 °C, with SMD18's radii for Br and I and at least 2 Å for each metal. Elements past Kr have def2's scalar-relativistic core potentials, and there is no other relativity, no spin–orbit coupling and no counterpoise correction. The second continuum is C-PCM, with 1.2 times the van der Waals radii (1.32 Å for H, and at least 2.4 Å for metals) and no surface tensions. The values in a vacuum are on the same structures. There most ions with two or more negative charges don't bind their last electrons, which only the basis holds in. CCSD(T) is a composite estimate of its basis limit in a vacuum, with ωB97M-V's solvation energy added: Hartree–Fock in quadruple zeta, MP2's correlation extrapolated from triple and quadruple zeta (both by PySCF), and Psi4's DLPNO-CCSD(T) less its local MP2 in triple zeta, with its normal cut-offs, but for a tight one on pairs and looser ones on triples. The bases are jun-cc-pV(n+d)Z for H, B to F and Al to Cl, cc-pwCVnZ for the d block, and aug-cc-pwCVnZ less its highest diffuse shell for the heavier p block, with core potentials from Cu on. The d block's outer cores and the heavier p block's d shells are correlated, and other cores are frozen. On 14 small reactions of ours, the local approximation was 0.014 eV (0.6% of their mean size) from canonical CCSD(T) on average, and at most 0.04 eV (3%), and bound every complex a little too weakly.", "charges_and_bond_orders": "Charges, Wiberg's bond orders (both in intrinsic atomic orbitals) and frontier levels are ωB97M-V's in SMD. Atoms are numbered by their lines in that point's own structure, and angles are in degrees.", "free_energies": "A free energy adds to each method's energy the zero-point and thermal terms of a rigid rotor and harmonic oscillator, with Grimme's free-rotor entropy for soft modes, at 1 mol/L. Each state is the lowest arrangement that was found for it, with no symmetry number or entropy of conformers, so values are for one bond. Changes of conformer and of hydrogen bonds, the moves of protons away from an intermediate's centre or within the reactants' and products' complexes, and a metal's uptake of water are all taken to be fast.", "barriers_and_rates": "The barrier is the largest rise in free energy along the path, from the separate reactants, their complex, or any intermediate that is reached before that rise's top. B3LYP-D4, with estimated thermal terms, judges which minima off the path are so reached. But where such a minimum seemed deep enough to raise the barrier, and its way in lay within about 30 kJ/mol of that top, ωB97M-V at 25 °C settles it for all methods. Every method's barrier is along the path that is lowest by ωB97M-V, which needn't be its own lowest. Rates are Eyring's, with no tunnelling or recrossing. The continuum is that of pure water at 25 °C at every temperature, which is a rough stand-in for a hot or concentrated bath, and its own entropy is counted in the energy. Bringing molecules together costs a gas's entropy here, so a barrier from the separate reactants probably grows too fast with temperature, by roughly 15 kJ/mol in 100 K, and these rates give no reliable activation energy."}, "known_errors": "These calculations missed their check against measurements, in every method. On 31 measured rates of molecules in water, ωB97M-V's barriers are 13 kJ/mol (17%) off on average, which is over a hundredfold in rate. It orders 49 of 53 clearly different pairs of molecules' rates rightly, but its differences are about as far off as the measured ones are large. Against 19 etch rates of Si, Ge and their compounds, each taken as one site's barrier, it's 27 kJ/mol (30%) off, and orders only 16 of 21 clear pairs rightly, so it doesn't predict selectivities. Its 22 activation energies are 30 kJ/mol (51%) too low on average. No molecule tested an oxidation, fluoride's attack on Si, or any bond of Si or Ge but Si–O, and nothing tested HfO₂, ZrO₂, a low-k film or any III–V compound but AlN. In our own tests, three new searches in place of the one, with an earlier and less thorough way of following them up, moved 102 barriers by 4 kJ/mol (6%) on average, 13 of them by over 10, and by at most 26. Converging and vibrating the structures again in a triple-zeta basis on every atom moved 21 smaller cases' barriers by 1.2 kJ/mol (1.4%) on average, and by at most 4. The forces leave out the grid's response. Adding it, on a finer grid, moved 34 structures' free energies by 0.3 kJ/mol on average (0.4% of a typical barrier), and by at most 3.", "separate_reactants": {"about": "The zero of every level is the cluster alone at 1 mol/L, and the etchant together with its waters at 1 mol/L, each in the continuum.", "cluster": {"centre": "Si2", "centre's_charge": 1.2, "centre's_neighbours": [{"atoms": "Si2–Cl5", "group": "Cl, which leaves", "length_ang": 2.038, "bond_order": 0.9, "charge": -0.3, "hydrogen_bonds_accepted": 0}, {"atoms": "Si2–Cl1", "group": "Cl", "length_ang": 2.038, "bond_order": 0.9, "charge": -0.3, "hydrogen_bonds_accepted": 0, "angle_from_the_leaving_atom": 109}, {"atoms": "Si2–Cl3", "group": "Cl", "length_ang": 2.038, "bond_order": 0.9, "charge": -0.3, "hydrogen_bonds_accepted": 0, "angle_from_the_leaving_atom": 109}, {"atoms": "Si2–Cl4", "group": "Cl", "length_ang": 2.038, "bond_order": 0.9, "charge": -0.3, "hydrogen_bonds_accepted": 0, "angle_from_the_leaving_atom": 109}], "highest_filled_eV": -11.796, "lowest_empty_eV": 0.364}, "etchant_with_its_waters": {"molecules": "F⁻ + 3 H₂O", "highest_filled_eV": -11.043, "imaginary_modes_counted_as_real_per_cm": ["44i"]}}, "mechanism": "associative: the centre takes a new group, and the bond breaks afterwards", "lowest_path_found": [{"point": "the reactants' complex", "molecules": "SiCl₄ + F⁻ + 3 H₂O", "free_energy_at_25_C_kJ_per_mol": {"ωB97M-V": 39.5, "PBE0-D3(BJ)": 39.0, "r²SCAN-D4": 38.2, "LC-ωPBE-D3(BJ)": 38.7, "CCSD(T)": 40.7, "ωB97M-V in C-PCM": 41.7}, "energy_without_thermal_terms_by_ωB97M-V_kJ_per_mol": -15.1, "centre": "Si2", "centre's_charge": 1.19, "centre's_neighbours": [{"atoms": "Si2–Cl5", "group": "Cl, which leaves", "length_ang": 2.036, "bond_order": 0.9, "charge": -0.29, "hydrogen_bonds_accepted": 0}, {"atoms": "Si2–Cl1", "group": "Cl", "length_ang": 2.036, "bond_order": 0.9, "charge": -0.29, "hydrogen_bonds_accepted": 0, "angle_from_the_leaving_atom": 110}, {"atoms": "Si2–Cl3", "group": "Cl", "length_ang": 2.036, "bond_order": 0.9, "charge": -0.29, "hydrogen_bonds_accepted": 0, "angle_from_the_leaving_atom": 110}, {"atoms": "Si2–Cl4", "group": "Cl", "length_ang": 2.04, "bond_order": 0.89, "charge": -0.3, "hydrogen_bonds_accepted": 0, "angle_from_the_leaving_atom": 109}]}, {"point": "saddle 1", "what": "Between the two ends of its descents, Si2–F6 forms.", "unstable_mode_per_cm": "103i", "that_mode_mostly_changes": ["Si2–F6"], "free_energy_at_25_C_kJ_per_mol": {"ωB97M-V": 38.9, "PBE0-D3(BJ)": 46.3, "r²SCAN-D4": 39.7, "LC-ωPBE-D3(BJ)": 45.2, "CCSD(T)": 44.0, "ωB97M-V in C-PCM": 42.8}, "energy_without_thermal_terms_by_ωB97M-V_kJ_per_mol": -17.8, "note": "By ωB97M-V, with the thermal terms, it lies under a neighbouring minimum, and so is no barrier from that side.", "centre": "Si2", "centre's_charge": 1.19, "centre's_neighbours": [{"atoms": "Si2–Cl5", "group": "Cl, which leaves", "length_ang": 2.088, "bond_order": 0.81, "charge": -0.36, "hydrogen_bonds_accepted": 0}, {"atoms": "Si2–Cl1", "group": "Cl", "length_ang": 2.045, "bond_order": 0.89, "charge": -0.3, "hydrogen_bonds_accepted": 0, "angle_from_the_leaving_atom": 103}, {"atoms": "Si2–Cl3", "group": "Cl", "length_ang": 2.045, "bond_order": 0.89, "charge": -0.3, "hydrogen_bonds_accepted": 0, "angle_from_the_leaving_atom": 103}, {"atoms": "Si2–Cl4", "group": "Cl", "length_ang": 2.045, "bond_order": 0.89, "charge": -0.3, "hydrogen_bonds_accepted": 0, "angle_from_the_leaving_atom": 102}, {"atoms": "Si2–F6", "group": "F", "length_ang": 2.589, "bond_order": 0.1, "charge": -0.66, "hydrogen_bonds_accepted": 3, "angle_from_the_leaving_atom": 180}]}, {"point": "intermediate 1", "what": "an adduct", "molecules": "SiCl₄F⁻ + 3 H₂O", "free_energy_at_25_C_kJ_per_mol": {"ωB97M-V": -35.4, "PBE0-D3(BJ)": -26.8, "r²SCAN-D4": -32.0, "LC-ωPBE-D3(BJ)": -24.2, "CCSD(T)": -32.8, "ωB97M-V in C-PCM": -42.7}, "energy_without_thermal_terms_by_ωB97M-V_kJ_per_mol": -101.8, "centre": "Si2", "centre's_charge": 1.29, "centre's_neighbours": [{"atoms": "Si2–Cl5", "group": "Cl, which leaves", "length_ang": 2.114, "bond_order": 0.8, "charge": -0.38, "hydrogen_bonds_accepted": 0}, {"atoms": "Si2–Cl1", "group": "Cl", "length_ang": 2.104, "bond_order": 0.81, "charge": -0.37, "hydrogen_bonds_accepted": 0, "angle_from_the_leaving_atom": 119}, {"atoms": "Si2–Cl3", "group": "Cl", "length_ang": 2.114, "bond_order": 0.8, "charge": -0.38, "hydrogen_bonds_accepted": 0, "angle_from_the_leaving_atom": 123}, {"atoms": "Si2–Cl4", "group": "Cl", "length_ang": 2.259, "bond_order": 0.61, "charge": -0.48, "hydrogen_bonds_accepted": 1, "angle_from_the_leaving_atom": 90}, {"atoms": "Si2–F6", "group": "F", "length_ang": 1.689, "bond_order": 0.49, "charge": -0.61, "hydrogen_bonds_accepted": 1, "angle_from_the_leaving_atom": 89}]}, {"point": "saddle 2", "what": "Between the two ends of its descents, Si2–Cl5 breaks.", "unstable_mode_per_cm": "146i", "that_mode_mostly_changes": ["Si2–Cl5"], "free_energy_at_25_C_kJ_per_mol": {"ωB97M-V": -21.8, "PBE0-D3(BJ)": -13.2, "r²SCAN-D4": -19.4, "LC-ωPBE-D3(BJ)": -6.8, "CCSD(T)": -18.3, "ωB97M-V in C-PCM": -31.1}, "energy_without_thermal_terms_by_ωB97M-V_kJ_per_mol": -88.0, "centre": "Si2", "centre's_charge": 1.37, "centre's_neighbours": [{"atoms": "Si2–Cl5", "group": "Cl, which leaves", "length_ang": 2.779, "bond_order": 0.26, "charge": -0.67, "hydrogen_bonds_accepted": 2}, {"atoms": "Si2–Cl1", "group": "Cl", "length_ang": 2.056, "bond_order": 0.88, "charge": -0.32, "hydrogen_bonds_accepted": 0, "angle_from_the_leaving_atom": 83}, {"atoms": "Si2–Cl3", "group": "Cl", "length_ang": 2.058, "bond_order": 0.88, "charge": -0.32, "hydrogen_bonds_accepted": 0, "angle_from_the_leaving_atom": 83}, {"atoms": "Si2–Cl4", "group": "Cl", "length_ang": 2.057, "bond_order": 0.88, "charge": -0.32, "hydrogen_bonds_accepted": 0, "angle_from_the_leaving_atom": 83}, {"atoms": "Si2–F6", "group": "F", "length_ang": 1.634, "bond_order": 0.56, "charge": -0.61, "hydrogen_bonds_accepted": 0, "angle_from_the_leaving_atom": 180}]}, {"point": "the products' complex", "molecules": "SiHOCl₃F⁻ + Cl⁻ + H₃O⁺ + H₂O", "free_energy_at_25_C_kJ_per_mol": {"ωB97M-V": -68.4, "PBE0-D3(BJ)": -64.5, "r²SCAN-D4": -75.4, "LC-ωPBE-D3(BJ)": -55.1, "CCSD(T)": -62.6, "ωB97M-V in C-PCM": -85.1}, "energy_without_thermal_terms_by_ωB97M-V_kJ_per_mol": -143.5, "centre": "Si2", "centre's_charge": 1.49, "centre's_neighbours": [{"atoms": "Si2–Cl5", "group": "Cl, which leaves", "length_ang": 5.894, "bond_order": 0, "charge": -0.82, "hydrogen_bonds_accepted": 1}, {"atoms": "Si2–Cl1", "group": "Cl", "length_ang": 2.11, "bond_order": 0.8, "charge": -0.39, "hydrogen_bonds_accepted": 0}, {"atoms": "Si2–Cl3", "group": "Cl", "length_ang": 2.286, "bond_order": 0.59, "charge": -0.53, "hydrogen_bonds_accepted": 0}, {"atoms": "Si2–Cl4", "group": "Cl", "length_ang": 2.11, "bond_order": 0.8, "charge": -0.39, "hydrogen_bonds_accepted": 0}, {"atoms": "Si2–F6", "group": "F", "length_ang": 1.687, "bond_order": 0.49, "charge": -0.61, "hydrogen_bonds_accepted": 1}, {"atoms": "Si2–O7", "group": "OH", "length_ang": 1.672, "bond_order": 0.69, "charge": -0.85, "hydrogen_bonds_accepted": 1}]}], "barrier": {"at_25_C_kJ_per_mol": {"ωB97M-V": 39.5, "PBE0-D3(BJ)": 46.3, "r²SCAN-D4": 39.7, "LC-ωPBE-D3(BJ)": 45.2, "CCSD(T)": 44.0, "ωB97M-V in C-PCM": 42.8}, "range_over_the_methods_kJ_per_mol": 6.8, "that_range_as_percent_of_ωB97M-V's_barrier": 17, "by_ωB97M-V_it_runs": "from the separate reactants to the reactants' complex", "its_parts_by_ωB97M-V_kJ_per_mol": {"energy_in_a_vacuum": -20.3, "the_continuum": 5.1, "zero_point_energy": 4.5, "thermal_enthalpy": 3.9, "minus_T_times_entropy": 46.3}, "the_same_rise_by_the_structures'_B3LYP-D4_kJ_per_mol": 41.2}, "rates": [{"celsius": 25, "barrier_by_ωB97M-V_kJ_per_mol": 39.5, "log10_of_the_rate_per_second_with_1_mol_per_L_of_etchant": {"ωB97M-V": 5.9, "PBE0-D3(BJ)": 4.7, "r²SCAN-D4": 5.8, "LC-ωPBE-D3(BJ)": 4.9, "CCSD(T)": 5.1, "ωB97M-V in C-PCM": 5.3}}, {"celsius": 80, "barrier_by_ωB97M-V_kJ_per_mol": 48.9, "log10_of_the_rate_per_second_with_1_mol_per_L_of_etchant": {"ωB97M-V": 5.6, "PBE0-D3(BJ)": 4.6, "r²SCAN-D4": 5.5, "LC-ωPBE-D3(BJ)": 4.7, "CCSD(T)": 4.9, "ωB97M-V in C-PCM": 5.1}}], "net_reaction": {"about": "That bond's reaction with the neutral reagent, between separate molecules in the continuum with no explicit water, each at 1 mol/L but for water, which is pure. Against eight measured equilibria, ωB97M-V's net reactions are 28 kJ/mol (109%) too favourable for the four in which HF replaces a borate's OH, and 6 (47%) off on average for the rest. Against the NBS tables (Wagman et al., J. Phys. Chem. Ref. Data 11, Suppl. 2, 1982), ωB97M-V in SMD hydrates a lone HF 14 kJ/mol (43%) too weakly, and a water 4 kJ/mol (16%) too strongly, which by itself makes the side with HF too high.", "smiles": "Cl[Si](Cl)(Cl)Cl + F >> Cl + F[Si](Cl)(Cl)Cl", "free_energy_at_25_C_kJ_per_mol": {"ωB97M-V": -41.9, "PBE0-D3(BJ)": -33.9, "r²SCAN-D4": -44.8, "LC-ωPBE-D3(BJ)": -38.5, "CCSD(T)": -40.9, "ωB97M-V in C-PCM": -45.4}, "energy_without_thermal_terms_by_ωB97M-V_kJ_per_mol": -37.1}, "other_saddles_or_held_points": {"about": "These are the structures' own B3LYP-D4 energies, with no thermal terms, above the reactants' complex. None is on the paths above.", "list": [{"between": ["an adduct", "an adduct"], "is_a_saddle": true, "energy_kJ_per_mol": -71.2, "changing_bonds_ang": ["O–H 1.23", "O–H 1.18"]}, {"between": ["the products' complex", "an adduct"], "is_a_saddle": true, "energy_kJ_per_mol": -68.9, "changing_bonds_ang": ["Si–Cl 2.78", "O–H 1.06", "O–H 1.43"]}, {"between": ["the products' complex", "an adduct"], "is_a_saddle": true, "energy_kJ_per_mol": -67.6, "changing_bonds_ang": ["Si–Cl 2.85", "O–H 1.06", "O–H 1.41"]}, {"between": ["intermediate 1", "an adduct"], "is_a_saddle": true, "energy_kJ_per_mol": -42.7, "changing_bonds_ang": ["Si–O 3.02"]}, {"between": ["an adduct", "an adduct"], "is_a_saddle": true, "energy_kJ_per_mol": -21.4, "changing_bonds_ang": ["Si–F 2.28", "F–H 1.07", "O–H 1.30"]}, {"between": ["an adduct", "an adduct"], "is_a_saddle": true, "energy_kJ_per_mol": -20.4, "changing_bonds_ang": ["F–H 1.40", "O–H 1.14", "O–H 1.29", "O–H 1.05"]}, {"between": ["the reactants' complex", "an adduct"], "is_a_saddle": true, "energy_kJ_per_mol": 15.5, "changing_bonds_ang": ["Si–O 2.59"]}]}, "starts_in_the_search": 9848, "doubts": ["Some of these results are doubtful; see the notes after them."], "series": ["Si–Cl, with OH or Cl on the centre, in which what changes is the number of Cl groups on the centre", "SiCl₃–Cl with each etchant"], "structures_ang": {"the separate cluster": ["Cl 1.775 -0.997 0.089", "Si 0.000 0.000 0.000", "Cl -0.268 0.742 -1.878", "Cl 0.015 1.534 1.341", "Cl -1.522 -1.279 0.448"], "the reactants' complex": ["Cl -2.481 -0.290 0.825", "Si -1.344 1.160 1.690", "Cl -0.743 2.496 0.276", "Cl -2.452 2.130 3.102", "Cl 0.286 0.321 2.577", "F 0.939 -0.838 -1.174", "O 0.738 -2.820 0.475", "O -1.047 -0.277 -2.732", "O 2.649 1.047 -0.720", "H -0.041 -2.654 1.024", "H 0.789 -2.039 -0.147", "H -0.289 -0.470 -2.110", "H -1.452 0.533 -2.390", "H 2.472 1.379 0.171", "H 1.974 0.323 -0.866"], "saddle 1": ["Cl -0.852 -1.063 2.222", "Si 0.816 -1.622 1.181", "Cl 2.354 -0.274 1.203", "Cl 0.467 -2.529 -0.618", "Cl 1.569 -3.188 2.338", "F -0.117 0.318 -0.257", "O -0.039 2.523 1.138", "O 1.373 0.573 -2.387", "O -2.550 -0.236 -1.020", "H -0.086 1.680 0.612", "H -0.890 2.958 0.984", "H 0.815 0.485 -1.568", "H 1.531 1.523 -2.477", "H -2.770 -1.097 -0.637", "H -1.621 -0.051 -0.715"], "intermediate 1": ["Cl 3.150 2.614 -0.301", "Si 1.499 1.340 -0.019", "Cl -0.373 1.913 -0.817", "Cl 0.977 2.372 1.922", "Cl 1.787 -0.471 1.032", "F 1.844 0.534 -1.462", "O -1.832 -1.440 0.157", "O -1.729 0.353 2.304", "O 0.040 -1.635 -1.899", "H -1.862 -2.336 0.524", "H -1.149 -1.483 -0.554", "H -1.692 -0.245 1.522", "H -0.952 0.931 2.220", "H -0.405 -1.533 -2.755", "H 0.697 -0.915 -1.872"], "saddle 2": ["Cl 1.796 0.577 -0.385", "Si 1.329 0.238 -2.358", "Cl 0.770 -1.661 -2.918", "Cl 0.703 1.829 -3.502", "Cl -1.282 0.344 -1.415", "F 2.861 0.171 -2.923", "O -0.672 -1.847 0.767", "O -0.271 -0.130 2.886", "O -1.156 2.048 1.329", "H -1.458 -2.404 0.870", "H -0.905 -1.213 0.049", "H -0.387 -0.800 2.168", "H 0.683 -0.102 3.051", "H -1.190 1.609 0.454", "H -0.822 1.342 1.926"], "the products' complex": ["Cl -3.000 0.606 0.864", "Si -1.313 1.557 0.026", "Cl -1.504 3.273 1.524", "Cl -1.646 2.893 -1.573", "Cl 3.924 -1.040 -0.724", "F -1.121 0.285 -1.065", "O 0.222 1.259 0.615", "O -0.446 -2.344 -0.545", "O 1.395 -1.078 0.706", "H 0.507 1.849 1.331", "H 2.288 -1.061 0.179", "H -0.868 -1.533 -0.893", "H 0.726 -1.677 0.203", "H -0.155 -2.840 -1.327", "H 0.993 -0.151 0.679"]}, "notes_on_the_results": {"doubts": ["The highest point of the climb is the reactants' complex, and no saddle, so the barrier is only a rough one."]}, "run_times": ["search by a learned potential (OrbMol-v2) plus a model of solvation, 2 runs (10 to 15 atoms): 170 to 1,176 s each on 16 vCPUs (AMD EPYC, Intel Xeon).", "convergence of saddles, with the descents to their ends, by B3LYP-D4 in C-PCM water, in PySCF, 9 runs (15 atoms): 100 to 500 s each on 8 vCPUs (AMD EPYC, Intel Xeon).", "relaxation of the lowest candidates by B3LYP-D4 in C-PCM water, in PySCF, 3 runs (15 atoms): 264 to 303 s each on 8 vCPUs (AMD EPYC, Intel Xeon).", "vibrations by B3LYP-D4 in C-PCM water, in PySCF, 5 runs (15 atoms): 219 to 281 s each on 16 vCPUs (AMD EPYC).", "def2-TZVPD single points in PySCF, in four functionals in SMD water, and in ωB97M-V also in C-PCM and a vacuum, 15 runs (2 to 15 atoms): 9 to 374 s each on 4 vCPUs (AMD EPYC, Intel Xeon).", "search by a learned potential (OrbMol-v2) plus a model of solvation, 4 runs (2 to 5 atoms): 9 to 18 s each on 4 vCPUs (AMD EPYC, Intel Xeon).", "relaxation of the lowest candidates by B3LYP-D4 in C-PCM water, in PySCF, 5 runs (2 to 10 atoms): 12 to 149 s each on 4 vCPUs (AMD EPYC, Intel Xeon).", "vibrations by B3LYP-D4 in C-PCM water, in PySCF, 5 runs (2 to 10 atoms): 7 to 75 s each on 4 vCPUs (AMD EPYC, Intel Xeon)."]}